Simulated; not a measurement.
{"film": "amorphous In–Ga–Zn oxide (In:Ga:Zn = 3:2:1)", "defect": "an oxygen vacancy", "method": "Plane-wave PAW DFT in VASP 6.6.1, with the potentials In_d, Ga_d_GW, Zn, O and H, at 450 eV, in a periodic amorphous cell of about 72 metal atoms, made self-consistent at the one k-point (¼, ¼, ¼). Each run begins with a rough one in PBEsol, which in a charged cell gives a BRMIX warning, as it starts from neutral atoms. Every run is a single point at a structure that r²SCAN relaxed in our DFT code, in a cell that a learned potential had quenched. A defect's structure is a minimum from a search about one site. It needn't be the lowest there, nor its charge the stable one. The cell has one defect for about 100 O, and a uniform background cancels any charge. Its O are matched to the perfect film's by the least movement, which also names any vacant site, and a distance from the defect is from the nearest of that site and its H. r²SCAN and LAK are meta-GGAs, and HSE06 is a screened hybrid. A shift is a core electron's binding energy, as XPS sees it, less its element's mean in the perfect cell. An initial-state shift has no hole, and is that of the depth of r²SCAN's 1s level, for the metals too. A shift with the hole comes from the cost in total energy of taking an electron from one atom's O 1s, In 3d, Ga 2p or Zn 2p shell and out of the cell, while the valence electrons relax, without spin, and the atoms and the other core electrons are held. That cost less the 1s level's depth is set against its mean over eight O, or two atoms of that metal, drawn at random from the perfect cell, and the difference is added to the initial-state shift. A defect's cell is aligned with the perfect one on the levels of the half of the atoms that lie furthest from the defect. The atoms described are any hydroxyl's O, the nearest metal to any H on metal and, where electrons are trapped, the nearby metal or pair of metals whose spheres gain most s electrons in r²SCAN. Beside an H, those must also match the metals that hold the electrons in our DFT code. If that leaves no O or no metal, the most changed one is added, which is that within 4 Å whose 1s level the defect moves most, up or down. In, Ga and Zn count as bonded to O within 2.65, 2.35 and 2.5 Å, and to H within 2.45, 2.2 and 2.25, and H to O within 1.3.", "film's_making": "The film is modelled by 8 cubic, periodic and stoichiometric cells of 174 atoms, with no surface and no hydrogen of their own. A learned potential cooled each from a melt, at 10 K/ps from 1,900 to 700 K, at no pressure. r²SCAN relaxed the cells to zero pressure, though a cube keeps a shear stress of about 1 GPa, and aged them: it put a vacancy (neutral, and +2) or a proton at each O, or a hydride beside each metal atom, relaxed, undid that and relaxed again, and kept any form that was over 0.04 eV lower with no O–O or metal–metal bond. A wider search can still find lower ones. A sputtered or ALD film isn't made so, and its structure may differ.", "known_errors": "An initial-state shift can have the wrong sign beside a defect: in our first 450 or so defects, r²SCAN's hole added 0.4 to 1.0 eV at a hydroxyl, and took 0.3 to 1.0 eV from a metal with trapped electrons, 0.2 ± 0.1 from a hydride's metal and 0.1 ± 0.2 from an O beside a vacancy. Beside a charged defect that was alone, with no free carriers, the shifts would be roughly 0.2 eV higher for each positive charge and lower for each negative one, which can be 100% of them, and that isn't added. The few drawn atoms leave the zero of the shifts with a hole unsure by about 0.04 eV, or 8% of a shift of 0.5 eV. In five defects' cells, a cutoff of 600 eV or four k-points moved r²SCAN's shifts by at most 0.01 eV, or 2% of their mean size. Between gases, such shifts were within about 5% of those of PySCF with all electrons, though each metal had only two or three gases. No larger cell was tried, and no second code has repeated a film.", "lab_check": "Against hydroxyls' measured O 1s shifts in eight crystalline hydroxides and oxyhydroxides, r²SCAN's were 14% (0.16 eV) off on average, mostly too small, which passes our bar of 25%. LAK's and HSE06's were 12% off. In amorphous InGaZnO₄, ZnGa₂O₄ and ZnAl₂O₄, seven separations of O 1s from a metal's line, less the same in that metal's own oxide, were 92% (0.23 eV) off in r²SCAN, which misses that bar, though the sources themselves scatter by 0.1 to 0.3 eV. The shifts of metal–metal bonds in GaSe and InSe had the right sign and were 33% too small, but are too few for a test. No shift at a vacancy or a hydride was checked.", "series": "XPS shifts: oxygen vacancies in amorphous In–Ga–Zn oxide (In:Ga:Zn = 3:2:1)", "cell": {"name": "cell 2, site 170", "atoms_with_no_defect": "In36 Ga24 Zn12 O102", "side_Å": 13.08, "film's_density_g/cm³": 6.15}, "charge": "+2", "metals_about_the_vacant_site_in_the_perfect_film": "In2Ga", "atoms_within_4_Å_of_the_defect_or_described_below,_by_their_numbers_in_this_cell,_xyz_in_Å": "the vacant site: 0.00 0.00 0.00; O 97: -0.38 1.72 0.35; In 28: 1.64 1.02 0.68; O 81: -1.95 -1.31 0.54; In 25: -2.01 0.66 1.23; Ga 54: 0.18 -1.67 -1.98; O 160: 1.59 -0.53 -2.11; O 146: 0.21 -2.84 -0.55; O 130: 2.84 -0.79 0.17; Ga 51: -0.88 -2.73 0.95; O 76: -2.92 0.89 -0.90; O 164: -0.86 0.27 3.06; O 77: 1.96 -0.04 2.55; O 85: -1.47 -1.24 -2.60; Ga 39: -1.88 2.37 -1.45; O 105: -0.41 2.20 -2.56; Ga 49: 0.53 -1.00 3.27; O 144: 0.26 -2.63 2.45; In 11: -3.17 -1.30 -1.40; O 80: 3.13 1.93 -0.57; In 34: 1.04 0.95 -3.46; O 168: 1.74 3.05 1.41; Ga 45: 3.28 -1.29 -1.57", "atoms": [{"line": "O 1s of atom 160", "is": "the most changed O within 4 Å", "neighbours_(and_how_many_O_each_metal_has)": "Ga at 1.82 Å (4 O), Ga at 1.93 Å (4 O), In at 2.08 Å (5 O)", "from_the_defect_Å": 2.7, "in_the_perfect_film": "Ga at 1.86 Å (4 O), Ga at 1.88 Å (4 O), In at 2.07 Å (5 O)", "moved_from_there_Å": 0.21, "initial-state_shift_in_r²SCAN_eV": 0.56, "of_which_the_change_from_the_perfect_film_eV": 0.35, "shift_with_the_hole_eV": {"r²SCAN": 0.8, "LAK": 0.81, "HSE06": 0.84}}, {"line": "In 3d of atom 28", "is": "the most changed metal within 4 Å", "neighbours": "O at 2.14, 2.16, 2.16, 2.18 and 2.24 Å; nearest metal Ga at 3.12 Å", "from_the_defect_Å": 2.05, "in_the_perfect_film": "O at 2.04, 2.12, 2.13, 2.17 and 2.23 Å; nearest metal Ga at 3.01 Å", "moved_from_there_Å": 0.17, "initial-state_shift_in_r²SCAN_eV": 0.45, "of_which_the_change_from_the_perfect_film_eV": 0.38, "shift_with_the_hole_eV": {"r²SCAN": 0.41, "LAK": 0.41, "HSE06": 0.43}}], "other_atoms_within_4_Å": {"columns": "the atom (and its neighbours), its distance from the defect in Å, its initial-state shift in r²SCAN, and the change in that from the perfect film, in eV", "rows": ["O 97 (In3, was In2Ga) 1.79 0.27 0.17", "O 81 (In2Ga) 2.41 -0.26 0.20", "In 25 (6 O) 2.44 0.03 0.03", "Ga 54 (4 O) 2.60 0.14 0.24", "O 146 (Ga3) 2.90 0.25 0.05", "O 130 (In2Ga, was In2Ga2) 2.95 -0.29 -0.10", "Ga 51 (4 O) 3.02 -0.12 -0.09", "O 76 (In3Ga) 3.19 0.30 0.15", "O 164 (InGa2) 3.19 0.70 -0.06", "O 77 (In3Ga) 3.21 0.22 -0.09", "O 85 (In2Ga) 3.23 -0.35 0.07", "Ga 39 (4 O) 3.35 0.49 0.21", "O 105 (In2Ga) 3.40 0.21 0.02", "Ga 49 (4 O) 3.46 0.58 -0.18", "O 144 (InGa2) 3.60 0.85 -0.09", "In 11 (6 O) 3.70 -0.10 0.09", "O 80 (InGa2) 3.72 0.04 -0.03", "In 34 (5 O) 3.74 0.09 0.07", "O 168 (In3) 3.78 -0.18 -0.31", "Ga 45 (4 O) 3.86 -0.04 -0.01"]}, "initial-state_shifts_in_r²SCAN_of_the_cell's_101_O": {"mean_change_from_the_perfect_film_of_the_13_within_4_Å_eV": 0.03, "greatest_eV": {"here": 0.9, "at_the_same_sites_in_the_perfect_film": 0.97}, "number_over_+0.8_eV": {"here": 3, "at_the_same_sites_in_the_perfect_film": 3}}, "rough_addition_to_the_shifts_beside_the_defect_if_it_were_alone,_with_no_background_or_free_carriers,_as_a_point_charge_in_the_film's_calculated_static_permittivity_eV": 0.36, "mean_seconds_for_one_hole_on_16_vCPUs,_with_the_last_two_starting_from_r²SCAN's_orbitals": {"the start in PBEsol": 292, "r²SCAN": 535, "LAK": 598, "HSE06": 3112}, "run_times": ["r²SCAN ground state, with core levels and field gradients, in VASP, 2 runs (173 to 174 atoms): 671 to 974 s each on 16 vCPUs (AMD EPYC, Intel Xeon).", "single points with a core hole in r²SCAN, then LAK, then HSE06, in VASP, 2 runs (173 atoms): 3,560 to 5,515 s each on 16 vCPUs (AMD EPYC, Intel Xeon).", "LAK ground state, with core levels and field gradients, in VASP (173 atoms): 835 s on 16 vCPUs (AMD EPYC).", "HSE06 ground state, with core levels and field gradients, in VASP (173 atoms): 2,630 s on 16 vCPUs (Intel Xeon)."]}